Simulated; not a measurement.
{"formula": "RaCuCmO2(BO3)", "space_group": "P4bm", "property": "relaxed structure and formation energy", "method": {"name": "r²SCAN", "program": "dft", "known_error": "On compounds of Pa to Cm in our tests, with or without rVV10, it missed over 50 measured formation enthalpies by 0.07 to 0.08 eV per atom and 147 volumes by 2.2% on average."}, "notes": ["DFT took every step of the relaxation. No distortion of lower symmetry was looked for, except any that an order of spins or orbitals brings, so the crystal may be unstable against one.", "The values with spin–orbit coupling rest on a further run, with no atom moved and the spins started along c. All the others leave it out. With Pa to Cm we haven't tested the coupling's effect on the formation energy against measurement, and it can differ much between functionals and between programs.", "The hull is built from a list of measured and predicted phases of these elements, in the same method. Most of those were relaxed by a learned potential and then loosely by DFT, which in a few left the potential's cell as it was.", "In our tests the cohesive energies of 22 transition metals missed by 0.4 eV per atom on average, and a compound carries its elements' errors in proportion.", "In our tests the cohesive energies of Th to Cm missed by up to 1 eV per atom.", "The density takes Cm's mass number as 247.", "A label such as O1 counts that element's sites, in the structure's order.", "Our list of phases has no other structure of this formula, so none was compared.", "Nearly all the compounds of Cm and Ra from which the hull is built are copies of like elements' compounds, so a missing competing phase is likelier than usual.", "r²SCAN binds monovalent Cu in oxides too weakly against divalent Cu and the metal, by about 0.1 eV for each Cu atom in our test against measurement. So it makes Cu₂O unstable against CuO and Cu, though the real one is stable.", "Radium and curium have no stable isotopes, so this crystal is radioactive.", "r²SCAN can choose the wrong magnetic order, or give one to a crystal that really has none."], "caution": "Some of these results are doubtful; see the notes after them.", "structure": {"cell": {"a": 5.544, "c": 7.642}, "sites": [["Ra", "2a", 0, 0, 0], ["Cu", "2b", 0.5, 0, 0.2847], ["Cm", "2a", 0, 0, 0.496], ["B", "2b", 0.5, 0, 0.7527], ["O", "2b", 0.5, 0, 0.9338], ["O", "4c", 0.1545, 0.6545, 0.6655], ["O", "4c", 0.2531, 0.7531, 0.296]], "relaxed_in": "r²SCAN", "before_relaxation": {"source": "a guess, made by putting other elements into another crystal's structure, with its cell estimated from like compounds, by learned potentials and a fit to DFT's volumes", "space_group": "P4bm", "cell": {"a": 5.555, "c": 7.622}, "sites": [["Ra", "2a", 0, 0, 0], ["Cu", "2b", 0.5, 0, 0.2716], ["Cm", "2a", 0, 0, 0.4923], ["B", "2b", 0.5, 0, 0.7515], ["O", "2b", 0.5, 0, 0.9337], ["O", "4c", 0.1552, 0.6552, 0.6637], ["O", "4c", 0.2524, 0.7524, 0.2866]]}}, "values": {"formation_energy_eV_per_atom": -2.618, "energy_above_hull_meV_per_atom": 0, "cohesive_energy_eV_per_atom": 5.9, "band_gap_eV": 0.49, "gap_is_direct": false, "least_direct_gap_eV": 0.97, "density_g_per_cm3": 8.87, "volume_Å3_per_atom": 13.05, "magnetic_order": "antiferromagnetic", "kind_of_order_is_decided_in_this_method": true, "net_moment_μB_per_formula_unit": 0.0, "formation_energy_with_spin_orbit_eV_per_atom": -2.608, "band_gap_with_spin_orbit_eV": 0.41, "dimensions_of_bonding": 3, "is_polar": true, "nearest_neighbours_Å": {"B–O": 1.38, "Cu–O": 1.94, "Cm–O": 2.47, "Ra–O": 2.82}, "neighbours": {"Ra": "12 O (4 at 2.82, 4 at 2.99 and 4 at 3.31 Å) [distorted RaO₁₂ cuboctahedron]", "Cu": "5 O (2 at 1.94, 2 at 1.99 and 1 at 2.68 Å) [CuO₄ square; 2 more O at 3.15 Å]", "Cm": "8 O (4 at 2.47 and 4 at 2.49 Å)", "B": "3 O at 1.38 Å", "O1": "1 B at 1.38 Å, 1 Cu at 2.68 Å and 4 Ra at 2.82 Å", "O2": "1 B at 1.38 Å, 2 Cm at 2.47 Å and 2 Ra at 3.31 Å", "O3": "2 Cu at 1.94 and 1.99 Å (175° apart), 2 Cm at 2.49 Å and 2 Ra at 2.99 Å"}, "shortest_distances_of_other_pairs_Å": {"Cu–Cm": 3.21, "Ra–B": 3.35, "Ra–Cu": 3.52, "Ra–Cm": 3.79, "Ra–Ra": 3.92, "Cu–Cu": 3.92, "Cm–Cm": 3.92}, "lowest_mixture_of_other_formulas": [{"formula": "Ra2Cu(BO3)2", "space_group": "Pnma", "share_of_atoms": 0.611, "formation_energy_eV_per_atom": -2.53, "structure_is_by_analogy": true}, {"formula": "CuCm2O4", "space_group": "I4/mmm", "share_of_atoms": 0.389, "formation_energy_eV_per_atom": -2.732, "structure_is_by_analogy": true}], "energy_above_that_mixture_meV_per_atom": -10}, "notes_on_the_results": {"notes": ["Through its 12 O, Ra shares faces with 4 Ra, 4 Cu and 2 Cm, edges with 4 B, and corners with 4 Ra and 8 Cm. Through its 5 O, Cu shares faces with 4 Ra, edges with 4 Cm, and corners with 4 Cu (Cu–O–Cu 175°) and 1 B. Through its 8 O, Cm shares faces with 2 Ra, edges with 4 Cu and 4 Cm, and corners with 8 Ra and 4 B. Through its 3 O, B shares edges with 4 Ra, and corners with 1 Cu and 4 Cm.", "The formation energy is relative to bcc Ra, fcc Cu, antiferromagnetic distorted double hcp Cm, α-rhombohedral B and O₂ molecules.", "The relaxed crystal is itself among the listed phases, one built by analogy with a form of BaNdCuBO₅.", "The band gap is indirect, from X to M. The least direct gap lies at A.", "Without a U, the gap in r²SCAN of a compound with moments on an open d shell can be several times too narrow."]}, "run_times": {"relaxation_and_ground_state": ["r²SCAN single point, 8 runs (18 atoms, spin-polarised): from 66 s (36 k-points) to 2.0 min (180 k-points, light settings) on 4 vCPUs (Intel Xeon), summing to 12 min.", "r²SCAN single point, 11 runs (spin-polarised): from 49 s (18 atoms, 108 k-points, light settings) to 3.2 min (36 atoms, 90 k-points, light settings) on 16 vCPUs (Intel Xeon), summing to 19 min.", "r²SCAN relaxation, 4 runs (18 atoms, 245 k-points, spin-polarised): from 4.4 min (9 steps) to 11 min (6 steps) on 16 vCPUs (Intel Xeon), summing to 28 min.", "r²SCAN single point with band energies, 4 runs (18 atoms, spin-polarised): from 91 s (72 k-points, bands at 13 k-points) to 6.5 min (245 k-points, bands at 171 k-points) on 16 vCPUs (Intel Xeon), summing to 14 min.", "r²SCAN+SOC single point with band energies (18 atoms, 72 k-points, bands at 13 k-points): 4.5 min on 16 vCPUs (Intel Xeon).", "Together these used 18 vCPU-hours."]}}